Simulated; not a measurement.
{"formula": "KLiBeS2", "space_group": "I-4m2", "property": "effective masses", "method": {"name": "r²SCAN without spin–orbit coupling or phonons, as the bare bands' conductivity masses, averaged over each edge's carriers at 300 K", "program": "The DFT code and BoltzTraP2 26.3.1", "known_error": "In our tests against HSE06 with spin–orbit coupling, r²SCAN's mean masses were 8% off for the electrons of 12 semiconductors and 13% off for the holes of nine, which were mostly too light."}, "notes": ["A carrier's mass is the harmonic mean over directions.", "The distance to the next band is the least at one k-point, among the states within 0.1 eV of the edge.", "Coordinates of k are in the reciprocal axes of the conventional cell.", "The remaining notes are on the crystal's structure and ground state.", "The gap in r²SCAN is typically 20 to 30% too narrow, by our tests."], "structure": {"cell": {"a": 3.745, "c": 12.981}, "sites": [["K", "2a", 0, 0, 0], ["Li", "2c", 0, 0.5, 0.25], ["Be", "2d", 0, 0.5, 0.75], ["S", "4e", 0, 0, 0.345]], "relaxed_in": "r²SCAN", "starting_structure": "a calculated one, made by putting other elements into a structure from the Materials Project or the Crystallography Open Database and relaxing it with the learned potential PET-OMat"}, "values": {"electron_mass_mₑ": 0.46, "electron_masses_by_direction_mₑ": {"in the ab plane": 0.38, "along c": 0.78}, "electron_density_of_states_mass_mₑ": 0.48, "effective_density_of_conduction_states_at_300_K_per_cm3": 8.2e+18, "conduction_bottom_at": "zone-boundary point k = (0, 0, 1)", "distance_to_the_next_conduction_band_eV": 1.2, "hole_mass_mₑ": 1.4, "hole_masses_by_direction_mₑ": {"in the ab plane": 1.1, "along c": 2.7}, "hole_density_of_states_mass_mₑ": 6.5, "effective_density_of_valence_states_at_300_K_per_cm3": 4.1e+20, "valence_top_at": "near k = (0.17, 0.17, 0)", "distance_to_the_next_valence_band_eV": 0.0}, "ground_state": {"method": "r²SCAN", "program": "dft", "energy_above_hull_meV_per_atom": 45, "magnetic_order": "none"}, "run_times": {"this_property": ["r²SCAN single point with band energies, 7 runs (5 atoms, 100 k-points): from 7 s to 18 s (both of those: bands at 320 k-points) on 4 vCPUs (Intel Xeon), summing to 67 s.", "BoltzTraP2, band interpolation and Boltzmann transport (5 atoms, 4 bands, 724 irreducible k-points): 38 s on 4 vCPUs (AMD EPYC).", "Together these used 7.0 vCPU-minutes."]}}